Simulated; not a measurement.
{"formula": "Zr3Ru4Al", "space_group": "R-3m", "property": "electric field gradients and quadrupole couplings", "method": {"name": "r²SCAN", "program": "dft", "known_error": "In our tests on 74 crystals, 83 quadrupole couplings of various elements lay typically 10% from the measured ones, and within 25% four times in five, though small ones can be far off."}, "notes": ["The gradients are for atoms at rest. Vzz is the tensor's principal value of largest size. A coupling is the size of eQVzz/h, for the isotope's tabulated quadrupole moment Q (Stone, IAEA, INDC(NDS)-0833, 2021). A site's number counts its element's sites in the structure's order."], "caution": "Some of these results are doubtful; see the notes after them.", "structure": {"cell": {"a": 4.52, "c": 22.154}, "sites": [["Zr", "3a", 0, 0, 0], ["Zr", "6c", 0, 0, 0.2448], ["Ru", "6c", 0, 0, 0.1245], ["Ru", "6c", 0, 0, 0.3759], ["Al", "3b", 0, 0, 0.5]], "relaxed_in": "r²SCAN", "starting_structure": "a guess, made by putting other elements into another crystal's structure, and relaxing or resizing it with learned potentials"}, "values": {"sites": {"Zr1": {"Vzz_1e21_V_per_m2": 0.85, "asymmetry": 0.0, "isotope": "91Zr", "quadrupole_coupling_size_MHz": 3.62, "highest_NQR_line_MHz": 1.09}, "Zr2": {"Vzz_1e21_V_per_m2": 0.64, "asymmetry": 0.0, "isotope": "91Zr", "quadrupole_coupling_size_MHz": 2.73, "highest_NQR_line_MHz": 0.819}, "Ru1": {"Vzz_1e21_V_per_m2": 4.46, "asymmetry": 0.0, "isotope": "101Ru", "quadrupole_coupling_size_MHz": 49.7, "highest_NQR_line_MHz": 14.9}, "Ru2": {"Vzz_1e21_V_per_m2": -2.49, "asymmetry": 0.0, "isotope": "101Ru", "quadrupole_coupling_size_MHz": 27.7, "highest_NQR_line_MHz": 8.31}, "Al": {"Vzz_1e21_V_per_m2": -0.11, "asymmetry": 0.0, "Vzz_axis": "along c (towards a neighbouring Ru)", "isotope": "27Al", "quadrupole_coupling_size_MHz": 0.374, "highest_NQR_line_MHz": 0.112}}}, "ground_state": {"method": "r²SCAN", "program": "dft", "energy_above_hull_meV_per_atom": 0, "magnetic_order": "none"}, "notes_on_the_results": {"notes": ["At Al, a coarser mesh of k-points changes the gradient by 6%.", "By Löwdin's projections, Al's p orbital along the axis of Vzz holds 0.77 electrons, and the two across it 0.76 each on average. These counts move charge from anions to cations, so they compare only between sites with like neighbours, and to about 0.03 electron. In our tests an imbalance of under 0.2 electron followed the gradient poorly.", "At Zr1, Zr2, Ru1 and Ru2, a coarser mesh of k-points may change the gradient by up to a quarter, or by 0.04 × 10²¹ V/m² where it is small.", "The remaining notes are on the crystal's structure and ground state.", "Learned potentials relaxed some other structures of this formula and put them higher, and DFT didn't calculate them, so one may still be lower."]}, "run_times": {"this_property": ["r²SCAN single point with electric field gradients (8 atoms, 2,916 k-points): 11 s on 16 vCPUs (AMD EPYC).", "r²SCAN single point with electric field gradients (8 atoms, 1,372 k-points): 13 s on 4 vCPUs (AMD EPYC).", "r²SCAN single point (8 atoms, 864 k-points): 20 s on 4 vCPUs (AMD EPYC).", "Together these used 5.1 vCPU-minutes."]}}